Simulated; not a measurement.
{"material": "amorphous Y₀.₉Ga₀.₁O₁.₅ on 4H-SiC", "family": "amorphous insulators on GaN and silicon carbide", "design": {"channel": "4H-SiC", "host": "Y", "guest": "Ga", "share": 0.1, "nitrogen": 0}, "what": "one cell of amorphous Y₀.₉Ga₀.₁O₁.₅", "formula": "Ga4Y36O60", "method": "Quenched from the melt with the learned potential PET-MAD, which also gave the vibrations, and relaxed with its cell in r²SCAN (our DFT code). The gap with vibrations is from one snapshot, so its difference from the gap at rest is noisy. A gap is at Γ. It passes over one filled level for every 20 anions, and up to as many empty ones that are spread over fewer than ten atoms. The optical permittivity is from r²SCAN in VASP.", "check_against_measurements": {"summary": "Barriers for holes were compared with 18 photoemission values from three groups, mostly of simple oxides on GaN. A change of insulator within one group's values was 0.63 eV off, against 1.03 eV for predicting no change, but among the metal oxides alone it was hardly better than predicting no change. Barriers for electrons failed the same check (1.6 eV off, no better than no change), and oxynitrides, the interface's own dipole and the other properties are unchecked.", "properties": {"barrier for holes": {"bar": "missed, with an error in a change of 0.63 eV, where 0.5 was allowed and predicting no change gives 1.03", "least_change_taken_as_resolved": "0.65 eV"}}, "failed": {"barrier for electrons": "an error in a change of 1.63 eV, against a bar of 0.50 and 1.60 for predicting no change"}}, "known_limit": "Against 12 measured cases on GaN and SiC, ten of this method's conduction edges were within about 0.8 eV, as often high as low. MgO's was about 3 eV too low, and that of an oxide of Al and Ti 1.5 eV too high. So a change in the barrier for electrons between insulators was no better than predicting none.", "caveats": ["By our own rule, a cell is partly crystallised if its cations' strongest Bragg peak is over half a perfect crystal's. Glassy ones have 0.15 to 0.4 of it, and some lie between.", "The hybrid's gaps of these glasses can miss those of real films by about 2 eV either way. Silica's is 9.9 eV against a measured 8.9 (Afanas'ev and Stesmans, 2000), and MgO's barriers on GaN are 2.3 eV for holes and 0.1 for electrons, against a measured 1.2 and 2.8 (Supardan and colleagues, 2019)."], "quench_ps": 13.8, "partly_crystallised": false, "density_g_cm3": 4.786, "optical_permittivity_zz": 3.65, "gap_ev": {"r2scan": 3.909, "hse06": 4.913, "dielectric_dependent_pbe0": 5.861, "dielectric_dependent_pbe0_with_vibrations": 5.588}, "cations": {"Ga": {"anions_around": 4.0, "median_bond_angstrom": 1.858}, "Y": {"anions_around": 6.194, "median_bond_angstrom": 2.282}}, "largest_force_left_ev_angstrom": 0.056, "structure_from_learned_potential": {"lattice_angstrom": [[11.555, 0.0, 0.0], [0.0, 11.555, 0.0], [0.0, 0.0, 11.555]], "sites_fractional": [["Ga", 0.4473, 0.3629, 0.229], ["Y", 0.3044, 0.4759, 0.8142], ["Ga", 0.8268, 0.5373, 0.6805], ["Y", 0.5627, 0.3263, 0.7377], ["Y", 0.0918, 0.7311, 0.0792], ["O", 0.9146, 0.3935, 0.921], ["O", 0.2964, 0.3994, 0.2681], ["Y", 0.5806, 0.0188, 0.192], ["O", 0.8627, 0.1457, 0.8977], ["O", 0.9949, 0.1958, 0.6436], ["O", 0.307, 0.6263, 0.1229], ["O", 0.9212, 0.4235, 0.6227], ["O", 0.5359, 0.3808, 0.3586], ["Y", 0.8435, 0.0295, 0.3284], ["O", 0.2117, 0.116, 0.7813], ["O", 0.7979, 0.9493, 0.6894], ["O", 0.8188, 0.6223, 0.2976], ["O", 0.785, 0.3793, 0.3779], ["Y", 0.5777, 0.6022, 0.7209], ["O", 0.3536, 0.9322, 0.5693], ["Y", 0.678, 0.0911, 0.8642], ["O", 0.4514, 0.939, 0.3057], ["Ga", 0.018, 0.501, 0.8637], ["O", 0.2489, 0.4837, 0.5145], ["Y", 0.1378, 0.9737, 0.8848], ["O", 0.063, 0.3441, 0.1557], ["Y", 0.1997, 0.4621, 0.0991], ["Y", 0.8679, 0.2798, 0.7675], ["O", 0.9849, 0.8309, 0.9627], ["O", 0.9883, 0.8603, 0.2054], ["O", 0.2193, 0.6259, 0.7288], ["O", 0.4983, 0.2102, 0.1846], ["O", 0.3522, 0.3423, 0.696], ["Y", 0.879, 0.8101, 0.809], ["O", 0.9424, 0.6136, 0.7681], ["Y", 0.4772, 0.7974, 0.4499], ["Y", 0.9513, 0.0062, 0.603], ["Y", 0.3576, 0.8043, 0.1888], ["O", 0.5371, 0.4225, 0.1086], ["O", 0.7498, 0.9081, 0.9306], ["Y", 0.3873, 0.0507, 0.7294], ["O", 0.4508, 0.6955, 0.8549], ["O", 0.8092, 0.3745, 0.1359], ["O", 0.738, 0.6149, 0.5797], ["O", 0.0695, 0.6043, 0.2251], ["Y", 0.9291, 0.4656, 0.2559], ["Y", 0.9308, 0.2346, 0.0584], ["Y", 0.9151, 0.2906, 0.486], ["O", 0.3123, 0.9107, 0.837], ["O", 0.1093, 0.5702, 0.97], ["Y", 0.7221, 0.4444, 0.9778], ["O", 0.7068, 0.2047, 0.6955], ["O", 0.624, 0.9079, 0.5175], ["Y", 0.6805, 0.7156, 0.1957], ["O", 0.5616, 0.9609, 0.7561], ["O", 0.5531, 0.0333, 0.0064], ["O", 0.1181, 0.4108, 0.7706], ["O", 0.6513, 0.2772, 0.9339], ["O", 0.2443, 0.2213, 0.4918], ["Y", 0.3293, 0.7719, 0.7124], ["Y", 0.8689, 0.9551, 0.0611], ["Y", 0.3582, 0.0651, 0.4315], ["O", 0.5503, 0.4517, 0.5879], ["O", 0.8335, 0.1209, 0.4924], ["O", 0.9311, 0.904, 0.4466], ["O", 0.0416, 0.0686, 0.0429], ["Y", 0.0967, 0.5461, 0.611], ["Y", 0.1162, 0.0067, 0.2008], ["Y", 0.6515, 0.0974, 0.5379], ["Y", 0.4744, 0.5874, 0.0186], ["O", 0.2526, 0.1016, 0.2794], ["O", 0.6854, 0.7512, 0.7719], ["O", 0.6611, 0.1126, 0.3439], ["O", 0.4756, 0.1712, 0.5479], ["O", 0.739, 0.8967, 0.2062], ["O", 0.5022, 0.4713, 0.855], ["O", 0.6671, 0.6173, 0.0304], ["O", 0.0336, 0.9074, 0.7425], ["O", 0.0046, 0.1373, 0.3089], ["Y", 0.3966, 0.3617, 0.51], ["Y", 0.474, 0.2532, 0.996], ["Ga", 0.6603, 0.8682, 0.6652], ["Y", 0.9555, 0.7443, 0.3575], ["O", 0.7287, 0.455, 0.7773], ["O", 0.5737, 0.6678, 0.342], ["O", 0.3152, 0.7395, 0.3582], ["O", 0.471, 0.7043, 0.6098], ["O", 0.5178, 0.7826, 0.096], ["O", 0.0773, 0.6591, 0.4671], ["Y", 0.1757, 0.2535, 0.6708], ["Y", 0.5627, 0.847, 0.9192], ["O", 0.4833, 0.178, 0.8243], ["Y", 0.1551, 0.2613, 0.32], ["Y", 0.2175, 0.5851, 0.3596], ["Y", 0.6836, 0.2779, 0.2478], ["Y", 0.6584, 0.5232, 0.434], ["O", 0.2118, 0.8763, 0.0934], ["O", 0.3205, 0.3842, 0.9849], ["O", 0.0395, 0.3944, 0.3959], ["O", 0.7994, 0.1246, 0.1514]]}, "structure_after_r2scan": {"lattice_angstrom": [[11.488, 0.115, 0.2], [0.115, 11.4, -0.032], [0.2, -0.032, 11.766]], "sites_fractional": [["Ga", 0.4521, 0.3692, 0.2282], ["Y", 0.3011, 0.4669, 0.8177], ["Ga", 0.8304, 0.5363, 0.6775], ["Y", 0.5625, 0.3252, 0.7386], ["Y", 0.0975, 0.7351, 0.0784], ["O", 0.9117, 0.392, 0.9171], ["O", 0.2966, 0.4025, 0.2626], ["Y", 0.5743, 0.0138, 0.1958], ["O", 0.8718, 0.1406, 0.8906], ["O", 0.9934, 0.1929, 0.6338], ["O", 0.3044, 0.6273, 0.1119], ["O", 0.9297, 0.4216, 0.6195], ["O", 0.5366, 0.3873, 0.3558], ["Y", 0.8452, 0.0261, 0.3262], ["O", 0.2027, 0.1301, 0.7663], ["O", 0.7893, 0.9541, 0.6903], ["O", 0.8159, 0.6209, 0.2955], ["O", 0.7886, 0.3755, 0.3737], ["Y", 0.5816, 0.602, 0.7232], ["O", 0.3514, 0.9344, 0.5737], ["Y", 0.6819, 0.0865, 0.8566], ["O", 0.4504, 0.9314, 0.316], ["Ga", 0.0147, 0.5026, 0.8667], ["O", 0.2404, 0.475, 0.5233], ["Y", 0.1188, 0.9933, 0.8685], ["O", 0.0641, 0.3387, 0.1511], ["Y", 0.2003, 0.4607, 0.0986], ["Y", 0.8673, 0.2792, 0.762], ["O", 0.9918, 0.8349, 0.9587], ["O", 0.982, 0.8682, 0.2053], ["O", 0.2295, 0.6293, 0.7362], ["O", 0.5035, 0.2123, 0.1891], ["O", 0.3538, 0.3374, 0.6945], ["Y", 0.8797, 0.8124, 0.8092], ["O", 0.9418, 0.6141, 0.7683], ["Y", 0.4732, 0.7938, 0.4576], ["Y", 0.9456, 0.0043, 0.5958], ["Y", 0.3573, 0.7929, 0.206], ["O", 0.5351, 0.4255, 0.1023], ["O", 0.7552, 0.9094, 0.9306], ["Y", 0.3823, 0.0607, 0.7301], ["O", 0.4566, 0.7074, 0.8608], ["O", 0.8065, 0.3772, 0.1324], ["O", 0.742, 0.6119, 0.5776], ["O", 0.0686, 0.6077, 0.2258], ["Y", 0.9286, 0.4625, 0.2511], ["Y", 0.9333, 0.2378, 0.0491], ["Y", 0.9208, 0.2875, 0.4778], ["O", 0.2934, 0.9259, 0.8382], ["O", 0.1035, 0.5664, 0.9732], ["Y", 0.7205, 0.4437, 0.9771], ["O", 0.7085, 0.2015, 0.6934], ["O", 0.6216, 0.903, 0.5235], ["Y", 0.6781, 0.7132, 0.1947], ["O", 0.5532, 0.9534, 0.7648], ["O", 0.5583, 0.0391, 0.0106], ["O", 0.1167, 0.4161, 0.7693], ["O", 0.6548, 0.2757, 0.9277], ["O", 0.2487, 0.2252, 0.483], ["Y", 0.3364, 0.7793, 0.7278], ["Y", 0.8703, 0.957, 0.0613], ["Y", 0.3577, 0.0639, 0.4356], ["O", 0.5542, 0.4497, 0.588], ["O", 0.8305, 0.1211, 0.4876], ["O", 0.924, 0.8994, 0.4444], ["O", 0.0456, 0.0713, 0.0425], ["Y", 0.0995, 0.5625, 0.6246], ["Y", 0.1166, 0.0104, 0.1994], ["Y", 0.6516, 0.0922, 0.5378], ["Y", 0.472, 0.5914, 0.0136], ["O", 0.256, 0.0941, 0.2806], ["O", 0.6927, 0.7479, 0.7724], ["O", 0.6593, 0.1053, 0.3432], ["O", 0.4747, 0.1692, 0.5498], ["O", 0.7356, 0.8956, 0.2009], ["O", 0.4974, 0.4752, 0.8516], ["O", 0.6661, 0.6236, 0.0237], ["O", 0.0265, 0.9088, 0.7331], ["O", 0.0076, 0.1404, 0.3222], ["Y", 0.4027, 0.3613, 0.5126], ["Y", 0.4795, 0.2446, 0.0001], ["Ga", 0.6558, 0.8638, 0.6684], ["Y", 0.9526, 0.7396, 0.3545], ["O", 0.7305, 0.4544, 0.775], ["O", 0.5741, 0.6683, 0.3438], ["O", 0.3158, 0.718, 0.3692], ["O", 0.4788, 0.7104, 0.6189], ["O", 0.517, 0.7881, 0.1042], ["O", 0.0669, 0.6567, 0.4717], ["Y", 0.1694, 0.2663, 0.6545], ["Y", 0.5725, 0.8463, 0.9286], ["O", 0.484, 0.1775, 0.8276], ["Y", 0.1615, 0.2601, 0.3159], ["Y", 0.2046, 0.5705, 0.3673], ["Y", 0.6882, 0.2731, 0.2491], ["Y", 0.6627, 0.5246, 0.4341], ["O", 0.2165, 0.8695, 0.1186], ["O", 0.3194, 0.3752, 0.9838], ["O", 0.0433, 0.3985, 0.3849], ["O", 0.8108, 0.128, 0.1549]]}, "run_times": ["r²SCAN and HSE06 on the channel's crystal in our DFT code (8 atoms): 8 s on 16 vCPUs (Intel Xeon).", "melt, quench and vibrations of the glass with PET-MAD, 6 runs (100 atoms): 735 to 2,559 s each on 4 vCPUs (AMD EPYC, Intel Xeon).", "r²SCAN relaxation of the glass in our DFT code, 6 runs (100 atoms): 115 to 402 s each on 16 vCPUs (AMD EPYC, Intel Xeon).", "levels of the glass in our DFT code, once with HSE06 and twice with dielectric-dependent PBE0, 6 runs (100 atoms): 218 to 368 s each on 16 vCPUs (AMD EPYC).", "melt and quench of the insulator on the channel with PET-MAD, 10 runs (275 atoms): 762 to 2,189 s each on 16 vCPUs (AMD EPYC, Intel Xeon).", "r²SCAN relaxation of the stack in our DFT code, 10 runs (371 atoms): 197 to 675 s each on 16 vCPUs (AMD EPYC, Intel Xeon)."]}